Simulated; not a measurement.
{"formula": "BaRu(BO3)2", "space_group": "R-3c", "property": "band gap", "method": {"name": "HSE06, without phonons or spin–orbit coupling", "program": "dft", "known_error": "In our one test on a magnet of a 4d or 5d metal HSE06's gap was about 2 eV wider than the measured one, and in 44 magnetic insulators of 3d metals it missed by 0.7 eV on average."}, "notes": ["HSE06's band edges were sought on its k-mesh, at points where the ground state's bands lie at or near their edges, and where its own levels pointed to a narrower gap. So a place that symmetry doesn't fix is usually taken from those bands, and is only rough.", "Coordinates of k are in the reciprocal axes of the conventional cell.", "The remaining notes are on the crystal's structure and ground state.", "r²SCAN can choose the wrong magnetic order, or give one to a crystal that really has none."], "caution": "Some of these results are doubtful; see the notes after them.", "structure": {"cell": {"a": 5.008, "c": 34.164}, "sites": [["Ba", "6a", 0, 0, 0.25], ["Ru", "6b", 0, 0, 0], ["B", "12c", 0, 0, 0.1356], ["O", "36f", 0.0298, 0.4388, 0.2996]], "relaxed_in": "r²SCAN", "starting_structure": "a calculated one from the Open Quantum Materials Database"}, "values": {"band_gap_eV": 1.92, "gap_type": "indirect", "valence_top_at": "near k = (0.33, 0.33, 0)", "conduction_bottom_at": "Γ", "least_direct_gap_eV": 2.1, "least_direct_gap_at": "zone-boundary point k = (0, 0.5, 1)"}, "ground_state": {"method": "r²SCAN", "program": "dft", "energy_above_hull_meV_per_atom": 69, "band_gap_eV": 0.33, "magnetic_order": "antiferromagnetic"}, "notes_on_the_results": {"notes": ["HSE06 can hold up moments and open a false gap in a compound of a 4d or 5d metal that is really a metal, as many ruthenates and molybdates are.", "The remaining notes are on the crystal's structure and ground state.", "The ground state leaves out spin–orbit coupling, which is strong on Ru, and can change or remove the moments, and with them the order and any gap."]}, "run_times": {"this_property": ["HSE06 single point with band energies (20 atoms, 32 k-points, bands at 3 k-points, spin-polarised): 43 s on 16 vCPUs (AMD EPYC)."]}}